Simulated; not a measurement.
{"formula": "Mg2Ni(SeO3)2Cl2", "space_group": "C2/m", "property": "electric field gradients and quadrupole couplings", "method": {"name": "r²SCAN+U (U = 2.4 eV on Ni)", "program": "our DFT code", "known_error": "In our tests on 74 crystals, none a known magnet or with a U, 83 quadrupole couplings lay typically 10% from the measured ones, but small ones can be far off, and in four salts with nearly degenerate d orbitals Fe's Mössbauer splittings were mostly 1.6 to 3 times too large."}, "notes": ["The gradients are for atoms at rest. Vzz is the tensor's principal value of largest size. A coupling is the size of eQVzz/h, for the isotope's tabulated quadrupole moment Q (Stone, IAEA, INDC(NDS)-0833, 2021). A site's number counts its element's sites in the structure's order.", "The gradient at Ni is less sure than the known error says. In our repeats of gradients over 0.3 × 10²¹ V/m² that passed our other checks, our DFT code's and VASP's sizes differed by over a quarter at 17 of 48 sites of Ni and 12 of 44 of Ir, against 4% of all others.", "The gradients are those of the magnetic state, whose order, uneven filling of the orbitals or slight distortion can give a site a gradient or an asymmetry that the structure's symmetry forbids. Where it makes a site's atoms differ, the largest is given. An NQR line leaves out the hyperfine field of that order, which would split it.", "The remaining notes are on the crystal's structure and ground state.", "In our tests on oxides of divalent Mn or Ni, the gap in r²SCAN with a U was mostly too narrow, by up to 1.8 eV.", "r²SCAN+U can choose the wrong magnetic order, or give one to a crystal that really has none."], "caution": "Some of these results are doubtful; see the notes after them.", "structure": {"cell": {"a": 9.324, "b": 6.471, "c": 7.181, "beta": 117.22}, "sites": [["Mg", "4i", 0.4671, 0, 0.2018], ["Ni", "2a", 0, 0, 0], ["Se", "4i", 0.1437, 0, 0.7279], ["Cl", "4i", 0.2906, 0, 0.3746], ["O", "4i", 0.3459, 0, 0.8759], ["O", "8j", 0.076, 0.1879, 0.8382]], "relaxed_in": "r²SCAN+U (U = 2.4 eV on Ni)", "starting_structure": "a calculated one from the Open Quantum Materials Database"}, "values": {"sites": {"Mg": {"Vzz_1e21_V_per_m2": 1.55, "asymmetry": 0.57, "isotope": "25Mg", "quadrupole_coupling_size_MHz": 7.46, "highest_NQR_line_MHz": 2.12}, "Ni": {"Vzz_1e21_V_per_m2": 12.3, "asymmetry": 0.26, "isotope": "61Ni", "quadrupole_coupling_size_MHz": 48.3, "highest_NQR_line_MHz": 24.4}, "Se": {"Vzz_1e21_V_per_m2": -35.7, "asymmetry": 0.11}, "Cl": {"Vzz_1e21_V_per_m2": 5.51, "asymmetry": 0.89, "Vzz_axis": "at 80° to its shortest bond (to Mg)", "isotope": "35Cl", "quadrupole_coupling_size_MHz": 10.9, "highest_NQR_line_MHz": 6.13}, "O1": {"Vzz_1e21_V_per_m2": 13.4, "asymmetry": 0.1, "isotope": "17O", "quadrupole_coupling_size_MHz": 8.31, "highest_NQR_line_MHz": 2.49}, "O2": {"Vzz_1e21_V_per_m2": 14.2, "asymmetry": 0.44, "isotope": "17O", "quadrupole_coupling_size_MHz": 8.76, "highest_NQR_line_MHz": 2.54}}}, "ground_state": {"method": "r²SCAN+U", "program": "our DFT code", "energy_above_hull_meV_per_atom": 59, "magnetic_order": "antiferromagnetic", "kind_of_order_is_decided_in_this_method": false}, "notes_on_the_results": {"notes": ["By Löwdin's projections, Cl's p orbital along the axis of Vzz holds 1.88 electrons, and the two across it 1.93 each on average. These counts move charge from anions to cations, so they compare only between sites with like neighbours, and to about 0.03 electron. In our tests an imbalance of under 0.2 electron followed the gradient poorly.", "Where the asymmetry is near 1, Vzz's sign and axis say little.", "The remaining notes are on the crystal's structure and ground state.", "The magnetic order is undecided, since the lowest states are too close to rank with confidence.", "The gap depends on the order: in r²SCAN+U and on the same k-points, another state, with a net moment of 2.0 μB per formula unit, has a gap that is 0.13 eV narrower.", "The electrons with a U may settle in several states, and this is the lowest that a search found in this cell."]}, "run_times": {"this_property": ["Our DFT code, r²SCAN+U single point with electric field gradients (26 atoms, 120 k-points, spin-polarised): 29 s on 16 vCPUs (AMD EPYC).", "Our DFT code, r²SCAN+U single point (26 atoms, 120 k-points, spin-polarised): 69 s on 16 vCPUs (Intel Xeon).", "Together these used 26 vCPU-minutes."]}}